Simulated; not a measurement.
{"material": "A free film of tetragonal (P4₂/nmc) HfO2 with (112) faces, 8 layers of cations thick, at its crystal's own lattice, with 1 × (H2O taken up) on each face of the cell", "series": ["A free film of tetragonal (P4₂/nmc) HfO2 with (112) faces, 8 layers of cations thick, at its crystal's own lattice, with both faces ended alike. What changes is the ending.", "A free film of HfO2 with faces that come from the fluorite cube's {110}, 8 layers of cations thick, at its crystal's own lattice, with 1 × (H2O taken up) on each face of the cell. What changes is the phase and its face.", "A free film of a compound in the phase tetragonal (P4₂/nmc) with (112) faces, 8 layers of cations thick, at its crystal's own lattice, with 1 × (H2O taken up) on each face of the cell. What changes is the compound.", "A free film of tetragonal (P4₂/nmc) HfO2 with (112) faces, 8 layers of cations thick, at its crystal's own lattice, with n × (H2O taken up) on each face of the cell. What changes is the number n."], "method": "Plane-wave PAW DFT in VASP 6.6.1, with static nuclei and a 600 eV cutoff, on a neutral periodic film of Hf16O34H4 with 14 Å of vacuum and a dipole correction. It was cut from the crystal's r²SCAN+rVV10 structure (indexed on a cell of 3.565, 3.565 and 5.157 Å at 90.0°, 90.0° and 90.0°), with a face of 5.042 × 7.212 Å at 90.0°. Energies are on a 2×1 k-mesh that is shifted off Γ. Levels are on a 2×2 one with Γ, which can miss a band's edge, and so are HSE06's energies, as differences from r²SCAN+rVV10's. One-shot HSE06 is HSE06's energy and levels on r²SCAN+rVV10's orbitals, without self-consistency. There is no vibrational energy, substrate or electrode. The learned potential PET-MAD, with an electrostatic term of ours, relaxed 453 arrangements of a face on 1 cut of the crystal, with the inside held, and then 48 whole films. It also relaxed 6 starts made from the forms that like films take at another thickness or strain, in a smaller cell or in a like compound. This film comes from such a start. With steps from PET-MAD, r²SCAN+rVV10 relaxed 6 structures, and this is the lowest that keeps the phase. The others ended +0.06, +0.06, +0.09, +0.09 and -0.33 eV from it. No larger cell was searched, and no other phase unless this film or a like one fell into it. Every atom was free, with no symmetry. The other functionals' values are single points on that structure and on its crystal's. By our own marks, a film keeps its phase if at most a twentieth of its middle layers' bonds break, as few are new, and as vectors they lie within 0.3 Å of the crystal's on average, and keep 40% of the differences between their lengths. A bond that moves by over 1.2 Å counts as broken.", "known_errors": ["r²SCAN+rVV10's adsorption energies of water, with no vibrations, against 10 heats measured on oxides' powders: 39% off on average (our mark is 25%), and 10 are too large in size; the changes between them are 59% off (mark 50%), and 26 of 33 go the right way. This missed our marks.", "r²SCAN+rVV10's adsorption energies of water and ammonia, with no vibrations, against 6 from thermal desorption off single faces of TiO2 and MgO: 24% off on average (our mark is 25%), and 5 are too large in size; the changes between them are 40% off (mark 50%), and 6 of 6 go the right way. This met our marks.", "r²SCAN+rVV10's surface energies with water, against 7 measured on powders: 62% off on average (our mark is 25%), and 0 are too large in size; the changes between them are 92% off (mark 50%), and 13 of 17 go the right way. This missed our marks.", "The crystals' ionisation energies in HSE06, one-shot or self-consistent, against 9 from photoemission on oxides and GaN: 7% off on average (our mark is 10%), and 3 are too large in size; the changes between them are 71% off (mark 50%), and 24 of 27 go the right way. This missed our marks.", "A search with twice the effort, from another seed, found a lower form, by over 0.02 J/m², in 3 of 34 films with an ending or moved ions that keep their phase. The largest gain was 0.09 J/m², or 8% of their mean surface energy.", "The records give the forms so found, but a film with no such start may have missed as much.", "With hydrogen on the faces, the levels depend on which of several nearly tied arrangements is lowest. In 33 of our first 94 watered films with several forms, those within 0.1 eV of each other differed by over 0.5 eV in the vacuum's step, and by up to 1.9 eV, or 30% of an ionisation energy.", "In PBEsol, Quantum ESPRESSO's energies for each area differ from VASP's by 1.1% on average, in 82 of our bare films.", "On average over the 348 of our bare HfO2 films that had both, one-shot HSE06 differs from self-consistent HSE06 by 0.3% in the energy for each area, +0.05 eV (+0.6%) in the ionisation energy and +0.13 eV (+2.5%) in the gap.", "Another code, our DFT code, with its own PAW files, puts the polar, antipolar and tetragonal crystals' r²SCAN+rVV10 energies over the monoclinic's within 2.1 meV per cation of VASP's, and within 3.5%."], "doubts": ["Some of these results are doubtful; see the notes after them."], "thickness_at_the_crystal's_density_nm": 1.44, "r²SCAN+rVV10_phase": "Of the 96 bonds that its middle has as cut, it has broken 2, and it has made 0 new. As vectors they lie 0.22 Å from the crystal's, and have 100% of the differences between their lengths. The coordination there is 6.6. So it keeps its phase. It is only metastable, as another film that was found lies 0.33 eV a cell (20 meV per cation) lower in r²SCAN+rVV10, at the same lattice. Of the 96 bonds that that one's middle has as cut, it has broken 14, and it has made 0 new. As vectors they lie 0.46 Å from the crystal's, and have 148% of the differences between their lengths. The coordination there is 6.1. So it has left its phase, as it was cut. Of the compound's crystals that we calculated, each turned and strained to fit, the nearest to its middle is tetragonal (P4₂/nmc), with the atoms a root-mean-square 0.33 Å off, and the next is monoclinic (P2₁/c), at 0.34 Å. That is no close fit.", "energies": {"about": "The film's energy over that of its crystal and the gases, for the area of its two faces, so it's their mean. The cell takes up 2 H2O, as free molecules at 0 K.", "surface_energy_J_per_m2": {"r²SCAN+rVV10": 0.891, "r²SCAN": 0.657, "PBEsol": 0.611, "LDA": 0.751, "one-shot HSE06": 0.543, "spread_as_percent_of_the_main_value": 39}, "the_compound's_usual_phase": "monoclinic (P2₁/c)", "the_film's_energy_over_that_phase's_crystal_and_the_gases_meV_per_cation": {"r²SCAN+rVV10": 380.5, "r²SCAN": 333.9, "PBEsol": 308.3, "LDA": 327.7, "one-shot HSE06": 309.4}, "its_own_crystal's_part_of_that_meV_per_cation": {"r²SCAN+rVV10": 127.8, "r²SCAN": 147.5, "PBEsol": 134.8, "LDA": 114.6, "one-shot HSE06": 155.5}, "coverage": "2.75 × (H2O taken up) per nm²", "energy_of_the_change_from_the_bare_film_eV": {"for": "each (H2O taken up)", "r²SCAN+rVV10": -2.716, "r²SCAN": -2.672, "PBEsol": -2.479, "LDA": -2.636, "one-shot HSE06": -2.611, "methods_agree_on_the_sign": "yes"}}, "r²SCAN+rVV10_stress": {"about": "The film's stress beyond its crystal's, as the mean of its two faces. It's positive where a face would shrink, and x is along the cell's first axis.", "surface_stress_N_per_m": {"xx": -1.93, "yy": 3.04, "xy": -0.03}}, "levels_eV": {"the_top's_vacuum_over_the_bottom's": {"r²SCAN+rVV10": 0.01, "r²SCAN": 0.01, "PBEsol": 0.01, "LDA": 0.0}, "about_the_edges": "Against the vacuum beside each face. The film's own edges are its last filled and first empty levels, wherever in the film they lie. The crystal's edges are those of the bulk, placed by the mean potential at the middle layers' cations, so they leave out surface states and confinement.", "the_film's_own_edges": {"r²SCAN+rVV10": {"top": {"ionisation_energy": 7.37, "electron_affinity": 2.55}, "bottom": {"ionisation_energy": 7.36, "electron_affinity": 2.55}, "gap": 4.81}, "one-shot HSE06": {"top": {"ionisation_energy": 8.13, "electron_affinity": 2.04}, "bottom": {"ionisation_energy": 8.13, "electron_affinity": 2.03}, "gap": 6.09}}, "the_crystal's_edges": {"r²SCAN+rVV10": {"top": {"ionisation_energy": 7.83, "electron_affinity": 2.66}, "bottom": {"ionisation_energy": 7.83, "electron_affinity": 2.65}, "gap": 5.17}, "one-shot HSE06": {"top": {"ionisation_energy": 8.55, "electron_affinity": 2.2}, "bottom": {"ionisation_energy": 8.54, "electron_affinity": 2.19}, "gap": 6.35}}, "change_in_the_crystal's_ionisation_energy_from_the_bare_film_as_the_faces'_mean": {"r²SCAN+rVV10": 1.57, "one-shot HSE06": 1.57, "methods_agree_on_the_sign": "yes"}}, "r²SCAN+rVV10_structure": {"about": "Coordinations are Hoppe's effective ones, with their weighted bond lengths. An anion's charge is Bader's, with its hydrogens'. A face's anions are those down to 1.2 Å under its outer layer of cations.", "space_group_within_0.05_A": "P2_1", "its_cut_leaves_two_like_faces": true, "the_crystal": {"coordination": 6.8, "bond_A": 2.143, "bader_charge_e": 2.67, "anions": ["8 O on 4 cations at 2.21 Å, -1.34 e"]}, "layers_of_cations_from_the_top": {"coordination": [5.6, 6.1, 6.7, 6.5, 6.5, 6.7, 6.1, 5.6], "bond_A": [2.073, 2.102, 2.145, 2.132, 2.132, 2.145, 2.102, 2.073], "bader_charge_e": [2.63, 2.64, 2.68, 2.67, 2.67, 2.68, 2.64, 2.63]}, "spacings_between_them_A": [1.66, 1.892, 1.801, 1.8, 1.801, 1.892, 1.66], "their_changes_from_the_crystal's_percent": [-7.9, 4.9, -0.1, -0.2, -0.1, 5.0, -7.9], "each_face's_anions_and_any_foreign_ones_inside": {"top": ["3 O on 3 cations at 2.08 Å, -1.30 e", "2 OH on 1 cation at 1.95 Å, -0.63 e"], "bottom": ["3 O on 3 cations at 2.08 Å, -1.30 e", "2 OH on 1 cation at 1.95 Å, -0.63 e"]}, "cell_A": [[5.042, 0.0, 0.0], [0.0, 7.212, 0.0], [0.0, 0.0, 31.5]], "fractional_positions": {"H": "0.8301 0.8027 0.7784; 0.8783 0.1314 0.7603; 0.3758 0.2499 0.2399; 0.3300 0.5783 0.2216", "O": "0.9140 0.8783 0.7572; 0.8736 0.2554 0.7481; 0.2787 0.5873 0.7066; 0.7989 0.5757 0.6950; 0.2239 0.0758 0.6921; 0.7339 0.8780 0.6574; 0.7760 0.2845 0.6461; 0.2814 0.3613 0.6403; 0.2464 0.7994 0.6368; 0.7130 0.6014 0.5945; 0.2013 0.0882 0.5908; 0.7049 0.0420 0.5824; 0.1859 0.5617 0.5730; 0.7244 0.3397 0.5371; 0.2318 0.8506 0.5316; 0.7380 0.7931 0.5242; 0.2317 0.2906 0.5233; 0.7311 0.0908 0.4768; 0.2378 0.5881 0.4759; 0.7316 0.5308 0.4685; 0.2234 0.0418 0.4629; 0.6846 0.8198 0.4271; 0.2041 0.3394 0.4177; 0.7004 0.2932 0.4093; 0.2114 0.7796 0.4056; 0.7451 0.5821 0.3633; 0.7806 0.0200 0.3598; 0.2751 0.0967 0.3540; 0.2326 0.5033 0.3426; 0.7226 0.3055 0.3080; 0.2979 0.8057 0.3051; 0.7777 0.7940 0.2935; 0.3711 0.1260 0.2521; 0.4136 0.5029 0.2428", "Hf": "0.0330 0.8147 0.6995; 0.0410 0.3497 0.6975; 0.5188 0.5915 0.6515; 0.4674 0.0816 0.6402; 0.9810 0.3283 0.5877; 0.9875 0.8221 0.5839; 0.4821 0.5690 0.5291; 0.4865 0.0700 0.5281; 0.9863 0.3113 0.4721; 0.9817 0.8122 0.4709; 0.4867 0.5592 0.4162; 0.4803 0.0533 0.4124; 0.9665 0.2996 0.3599; 0.0179 0.7897 0.3486; 0.5400 0.0317 0.3026; 0.5319 0.5667 0.3005"}}, "notes_on_the_results": {"doubts": ["The bare film that its change counts from is only metastable, 0.30 J/m² over one that has left the phase, in r²SCAN+rVV10.", "No barrier towards the lower film was calculated, so this one may only rest on a shoulder on the way there."]}, "run_times": ["a crystal's r²SCAN+rVV10 relaxation in VASP, with steps from PET-MAD, 6 runs (12 atoms): 264 to 519 s each on 8 vCPUs (AMD EPYC).", "a search of the faces with the learned potential PET-MAD, 5 runs (48 to 54 atoms): 199 to 522 s each on 16 vCPUs (AMD EPYC, Intel Xeon).", "a film's r²SCAN+rVV10 relaxation in VASP, with steps from PET-MAD, 17 runs (48 to 54 atoms): 359 to 2,192 s each on 16 vCPUs (AMD EPYC, Intel Xeon).", "relaxations with the learned potential PET-MAD, 6 runs (48 to 54 atoms): 55 to 169 s each on 8 vCPUs (AMD EPYC, Intel Xeon).", "a film's single points in VASP, in r²SCAN+rVV10, r²SCAN, PBEsol and the LDA, with Bader's charges by critic2, 2 runs (48 to 54 atoms): 530 to 601 s each on 16 vCPUs (AMD EPYC, Intel Xeon).", "a film's one-shot HSE06 single point in VASP, after one in r²SCAN+rVV10, 2 runs (48 to 54 atoms): 748 to 837 s each on 16 vCPUs (AMD EPYC).", "a crystal's single points in VASP, in r²SCAN+rVV10, r²SCAN, PBEsol and the LDA, with Bader's charges by critic2, 2 runs (12 atoms): 172 to 288 s each on 8 vCPUs (AMD EPYC, Intel Xeon).", "a crystal's one-shot HSE06 single point in VASP, after one in r²SCAN+rVV10, 3 runs (12 atoms): 135 to 157 s each on 8 vCPUs (AMD EPYC).", "a crystal's r²SCAN+rVV10 relaxation in VASP, with steps from PET-MAD, 3 runs (12 to 24 atoms): 415 to 482 s each on 16 vCPUs (AMD EPYC).", "a crystal's single points in VASP, in r²SCAN+rVV10, r²SCAN, PBEsol and the LDA, with Bader's charges by critic2 (12 atoms): 176 s on 16 vCPUs (AMD EPYC).", "a film's HSE06 single point in VASP, after one in r²SCAN+rVV10 (48 atoms): 4,043 s on 32 vCPUs (AMD EPYC).", "a crystal's HSE06 single point in VASP, after one in r²SCAN+rVV10 (12 atoms): 984 s on 32 vCPUs (AMD EPYC).", "a molecule's r²SCAN+rVV10 relaxation in VASP, and its single points in the other functionals (3 atoms): 457 s on 16 vCPUs (AMD EPYC)."]}